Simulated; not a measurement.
{"formula": "GeAsSe", "space_group": "Pnna", "property": "a calculation that gave no result", "of": {"calculation": "a search for hops in a learned potential", "settings": {"ion": "Se", "by": "vacancy"}}, "method": {"name": "a search for hops in a learned potential, for the crystal as relaxed in r²SCAN+rVV10", "program": "UPET 0.3.1, and the DFT code"}, "notes": ["The remaining notes are on the crystal's structure and ground state.", "The gap in r²SCAN+rVV10 is typically 20 to 30% too narrow, by our tests."], "structure": {"cell": {"a": 5.085, "b": 10.188, "c": 11.907}, "sites": [["Ge", "4c", 0.25, 0, 0.2343], ["Ge", "4d", 0.7052, 0.25, 0.25], ["As", "8e", 0.0785, 0.5855, 0.8688], ["Se", "8e", 0.0716, 0.6566, 0.39]], "relaxed_in": "r²SCAN+rVV10", "starting_structure": "a measured one from the Crystallography Open Database"}, "ground_state": {"method": "r²SCAN+rVV10", "program": "dft", "energy_above_hull_meV_per_atom": 0, "magnetic_order": "none"}, "notes_on_the_results": {"notes": ["No barrier is given for Se by vacancies, since the search in the learned potential failed to reach the saddle of a hop that may decide the barrier, and a second search, in PET-OMat, gave no sound path either. So DFT had no sound path to calculate. The search ran in the learned potential PET-MAD, in a supercell of 96 atoms that repeats every 14.4 Å, with the crystal's lattice held. The vacancy and its saddles were then relaxed again in a cell of 192 atoms (15.7 Å), whose energies are given. The potential has no notion of charge. Energies are counted from the vacancy's lowest form. The lowest hops are one of 3.84 Å in the bc plane, with its saddle at 1.76 eV; one of 3.65 Å in the ac plane, at 2.38 eV; one of 4.57 Å along ⟨210⟩, at 2.51 eV; one of 4.19 Å, at 2.87 eV; one of 5.09 Å along a, at 3.04 eV. Of 6 candidate hops, 5 were followed to a saddle. As the potential relaxes them, without DFT, the hops that it followed to a saddle cross the crystal in the ac plane at 2.38 eV, which is at best an upper limit. That figure doesn't count as a value. Halfway along, and roughly relaxed by the potential in the smaller cell, one hop whose saddle wasn't reached lies at 1.69 eV. The search broke down there, so that is no result. Its band had its highest image at 2.18 eV when given up, which is no result either. The search was then repeated with PET-OMat as the potential. As the potential relaxes them, without DFT, the hops that it followed to a saddle cross the crystal along ⟨011⟩ at 1.63 eV, which fails a check and may be far off. That figure doesn't count as a value. Halfway along, and roughly relaxed by the potential in the smaller cell, one hop whose saddle wasn't reached lies at 2.15 eV. The search broke down there, so that is no result. Its band had its highest image at 10.26 eV when given up, which is no result either. Every barrier, place, length and energy here, but the perfect crystal's, comes from structures that the learned potential relaxed and DFT didn't. Fixed settings of the search for hops, unless a run says otherwise: BFGS relaxes the defect's forms to 0.015 eV/Å or for 150 steps, whichever comes first. Each hop is first relaxed halfway along, in up to 5 of the roomiest ways past the atoms in between. Only hops that may bear on a barrier, and a few more, get a band, by one of those ways. Another way gets one only if its middle lies below that band's top, so a lower way can be missed. A band starts with 5 to 9 images between its ends, and has springs of 1 eV/Å² and the improved tangent. FIRE moves it to 0.3 eV/Å or for 25 steps, and then, with its top image climbing and looser limits for the others, to 0.04 eV/Å or for 80 steps. A band that passes a resting place is split there. A top image that hasn't settled is then moved on its own, by BFGS. A hop is given up if its ends relax to other places, if over 0.12 eV/Å is left on its top image, or if an atom jumps over 2.2 Å between images. In a larger cell BFGS relaxes each form and saddle to 0.01 eV/Å or for 110 steps, with a saddle kept from moving along its band. Any band still running 120 minutes into the search is stopped, and so is any relaxation at 180 minutes. Within one search, any second potential only recalculates the energies, with no atom moved, and its figures aren't given here."]}, "run_times": {"this_calculation": ["The learned potential PET-MAD, relaxations and nudged elastic bands for a vacancy's hops, then single points of the smaller cell in PET-OMat (95 atoms, at least 5 paths, minima and saddles relaxed again with 191 atoms): 8.0 min on 16 vCPUs (AMD EPYC).", "The learned potential PET-OMat, relaxations and nudged elastic bands for a vacancy's hops, then single points of the smaller cell in PET-MAD (95 atoms, at least 5 paths, minima and saddles relaxed again with 191 atoms): 11 min on 16 vCPUs (AMD EPYC).", "Together these used 5.0 vCPU-hours."]}}